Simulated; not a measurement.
{"step": "SiI4* → SiI3* + I*", "face": "CoSi₂(110)", "about": "Part of a network of reactions for the thermal atomic layer deposition of CoSi2 on itself. The slab was cut from the crystal at rev-vdW-DF2's lattice (a = 5.349 Å), and is 7.6 Å thick, with its lowest 60% of atoms held and Co and Si outermost. In rev-vdW-DF2 its surface energy is 16% above that of the lowest face that was tried, (111), at chemical potentials midway between those of the film's equilibria with its two neighbouring solids. In rev-vdW-DF2's tests of this slab with Cl, CO and an adatom, a finer k-mesh than the energies' moved an energy of adsorption by up to 0.03 eV (1.8%), a wider cell (where the site was the same) by 0.02 eV (1.3%), and more held layers by 0.03 eV (1.8%), where the percentages are of those energies' mean size.", "method": "Plane-wave PAW DFT in our DFT code. rev-vdW-DF2 made the structures and vibrations, from starts that learned potentials proposed, and r²SCAN+rVV10, optB88-vdW and RPBE are single points on those structures. optB88-vdW is close kin to rev-vdW-DF2, so their agreement shows little, and RPBE has no dispersion, so it binds large fragments too weakly. A star marks what is adsorbed. Each fragment is alone in its cell on a clean face, where a film that grows is crowded and rough. Energies are electronic, with no zero-point energy unless they say so. The slab is Co30Si60, with its lowest 54 atoms held, in a cell of 1.21 nm² by 27.5 Å, with a dipole correction. Its k-mesh is 2×2 shifted for structures and 3×3 shifted for energies, which are extrapolated from a Gaussian smearing of 0.2 eV. Each energy had a search for lower electronic states. rev-vdW-DF2's also tested for a magnet, and the other methods have spin only where it found one. Wavenumbers are with the slab held still, so by the reduced mass the stretch of a bond to one of its atoms is too low, by up to about half where that atom is much the lighter. Reactants and products are each at their lowest found, and apart, from runs that aren't among those timed here. For a metal complex that any cycle doses, a whole silane, H2, O2, O3 and N2O, that is only among the forms in which it lands from the gas. Free molecules and solids were relaxed in rev-vdW-DF2 too, in cells and meshes of their own, and each method has one cutoff for them and the slab. Atoms count as bonded within 1.22 times the sum of their covalent radii plus 0.1 Å, and hollows of different stacking aren't told apart.", "search": "The learned potential PET-MAD began 18 scans and 40 guesses with the bonds half made, and refined the lowest, which it also tried at 24 other places. Another learned potential climbed from 32 copies of the lowest tops. DFT tried 3 of the lowest paths, and a lower one may exist. Moves between sites and conformers are taken to be faster than the step. One calculator jumped between all these structures, which is the likely cause of any warning on its trajectory's energy.", "known_errors": ["Against 15 barriers of small molecules on Ru, Rh, Ir and NiAl, derived from measurements (three are those of functionals that match molecular beams, one of them RPBE), the mean absolute error was 0.41 eV (46% of the mean size) in rev-vdW-DF2, 0.50 (55%) in r²SCAN+rVV10, 0.35 (39%) in optB88-vdW and 0.16 (18%) in RPBE. On average rev-vdW-DF2 put the 7 from the gas 0.56 eV (77%) too low, the 5 splittings on the surface 0.29 eV (31%) too low and the 3 recombinations 0.28 eV (22%) too high. In rev-vdW-DF2, 29 differences between them of over 0.2 eV (0.87 on average) were 58% off, and 86% had the right sign. So rev-vdW-DF2 missed our pass mark (0.2 eV and 25%, with differences under 50% off and 85% right in sign). RPBE met it. Trends between faces are barely tested. No measured case had a halogen, a precursor or a large ligand, or was on Mo or a silicide.", "A random 162 steps were searched again on PET-MAD alone, about three times as hard and from another seed. In rev-vdW-DF2 its top was over 0.1 eV lower (about 14% of a typical barrier) in 24, and that much higher in 11. Only 10 of the lower ones were converged saddles that lead to the products, and those were at most 0.5 eV lower.", "As a test of the program alone, VASP made r²SCAN+rVV10 single points on the same structures for 1099 steps of smaller fragments without spin. Its barriers differed from our DFT code's by a mean 0.004 eV (0.6% of their mean size), and by at most 0.03."], "outcome": "The top is a saddle that was converged on DFT's forces, with a negative curvature along its mode. DFT relaxations from its two sides gave the structures before and after it. Those could stop at 0.05 eV/Å, so either may be a shelf and no true minimum.", "top_above_the_reactants_eV": {"rev-vdW-DF2": 0.05, "r²SCAN+rVV10": 0.14, "optB88-vdW": 0.05, "RPBE": 0.1, "range": "0.09 eV, of values near zero (0.09 eV without RPBE)"}, "top_above_the_free_molecule_eV": {"rev-vdW-DF2": -1.21, "r²SCAN+rVV10": -1.17, "optB88-vdW": -1.26, "RPBE": 0.22, "range": "1.48 eV, 153% of their mean size (0.09 eV without RPBE)", "signs": "differ, but only by RPBE's"}, "reaction_energy_eV": {"rev-vdW-DF2": -1.5, "r²SCAN+rVV10": -1.76, "optB88-vdW": -1.4, "RPBE": -1.29, "range": "0.47 eV, 32% of their mean size (0.36 eV without RPBE)", "signs": "agree"}, "rates": {"about": "By transition-state theory, at kT/h over the highest in free energy of the top and the two sides, with no tunnelling, diffusion or count of equivalent paths. Where two fragments meet, a constant is per site, and is to be multiplied by both coverages. The adsorbate's atoms vibrate harmonically on a rigid slab, with imaginary modes and those under 50 cm⁻¹ raised to that, which understates the entropy of what is loosely bound.", "°C": [200, 300, 400], "forward": {"rev-vdW-DF2_zero_point_change_to_the_top_eV": -0.01, "rev-vdW-DF2_prefactor_over_the_top_at_300_°C_per_s": "3.5e+12", "log10_rate_constant_per_s": {"rev-vdW-DF2": [12.1, 12.2, 12.3], "r²SCAN+rVV10": [11.1, 11.4, 11.6], "optB88-vdW": [12.1, 12.2, 12.3], "RPBE": [11.6, 11.8, 11.9], "range": [1.0, 0.8, 0.7], "range_without_RPBE": [1.0, 0.8, 0.7]}}, "backward": {"rev-vdW-DF2_zero_point_change_to_the_top_eV": -0.01, "rev-vdW-DF2_prefactor_over_the_top_at_300_°C_per_s": "4.4e+12", "log10_rate_constant_per_s": {"rev-vdW-DF2": [-3.8, -0.9, 1.1], "r²SCAN+rVV10": [-7.5, -4.0, -1.5], "optB88-vdW": [-2.8, -0.1, 1.8], "RPBE": [-2.2, 0.4, 2.3], "range": [5.3, 4.4, 3.8], "range_without_RPBE": [4.7, 3.9, 3.3]}}, "from_the_gas": {"about": "Of an ideal gas that is trapped at every collision, and then either leaves or takes this step, on 15 sites a nm².", "collisions_per_site_and_s_at_10_Pa": [3500.0, 3200.0, 2900.0], "log10_chance_per_collision": {"rev-vdW-DF2": [0.0, 0.0, 0.0], "r²SCAN+rVV10": [0.0, 0.0, 0.0], "optB88-vdW": [0.0, 0.0, 0.0], "RPBE": [-7.0, -6.4, -6.0], "range": [7.0, 6.4, 6.0], "range_without_RPBE": [0.0, 0.0, 0.0]}}}, "in_rev-vdW-DF2": {"apart": {"SiI4*": "I to 1 Si; I to 1 Co (×2)", "I*": "I to 1 Co and 1 Si", "SiI3*": "I to 1 Co; Si to 1 Co and 1 Si; I to 1 Si"}, "along_the_path": {"before": {"eV_against_the_top_on_the_structures_mesh": -0.05, "parting_Si2–I5_Å": 2.57, "bonded": "I to 1 Si; I to 1 Co (×2)"}, "top": {"eV_against_the_top_on_the_structures_mesh": 0.0, "parting_Si2–I5_Å": 2.83, "bonded": "I to 1 Si; I to 1 Co; I to 1 Co and 1 Si"}, "after": {"eV_against_the_top_on_the_structures_mesh": -1.43, "parting_Si2–I5_Å": 4.91, "bonded": "Si to 2 Si; I to 1 Co (×2); I to 1 Co and 1 Si"}}, "at_the_top": {"bonds_to_the_slab_Å": {"I3–Si(s)": [2.97], "I4–Co(s)": [2.65], "I5–Co(s)": [2.62], "I5–Si(s)": [2.95]}, "own_bonds_Å": {"I1–Si2": 2.51, "Si2–I3": 2.68, "Si2–I4": 2.63, "Si2–I5": 2.83}, "bader_charge_e": -0.27, "bader_charges_e": {"I1": -0.38, "Si2": 0.83, "I3": -0.28, "I4": -0.26, "I5": -0.2}, "work_function_eV": {"clean": 5.09, "with_it": 4.94}, "d_band_centre_of_the_bonded_atoms_when_clean_eV": -1.17, "largest_move_of_a_slab_atom_Å": 0.19, "wavenumbers_cm-1": "28i 17 20 24 31 38 43 50 55 72 96 99 238 258 335", "structure_Å": "I1 0.00 0.00 6.15; Si2 -0.04 0.36 3.67; I3 -2.36 -0.42 2.58; I4 1.59 -1.47 2.73; I5 0.67 2.82 2.46; Si(s) -3.41 -1.06 -0.12; Co(s) 1.19 -1.46 0.12; Co(s) -0.05 2.10 0.05; Si(s) 0.52 4.43 -0.01"}}, "notes": ["SiI4* is taken as it lands from the gas, with no full bond from its Si to the slab. A form with one may be much lower, and may be the one in which it lands on another face.", "In RPBE the reactant lies above the free molecule at this structure, so that method's rates here mean little."], "run_times": ["a search for a fragment's poses with the learned potential PET-MAD (95 atoms): 1,058 s on 16 vCPUs (AMD EPYC).", "a search for a step's saddles with the learned potential PET-MAD (95 atoms): 2,558 s on 16 vCPUs (Intel Xeon).", "rev-vdW-DF2 search for a saddle and its ends in our DFT code, with the learned potential PET-MAD choosing the steps, 3 runs (95 atoms): 700 to 9,115 s each on 16 vCPUs (Intel Xeon).", "rev-vdW-DF2 relaxation of a slab in our DFT code (90 atoms): 25 s on 16 vCPUs (AMD EPYC).", "rev-vdW-DF2 single point on a slab in our DFT code, with a search for lower electronic states, 3 runs (90 to 95 atoms): 54 to 798 s each on 16 vCPUs (Intel Xeon).", "r²SCAN+rVV10 single point on a slab in our DFT code, with a search for lower electronic states, 2 runs (90 to 95 atoms): 221 to 262 s each on 16 vCPUs (AMD EPYC, Intel Xeon).", "optB88-vdW single point on a slab in our DFT code, with a search for lower electronic states, 2 runs (90 to 95 atoms): 53 to 86 s each on 16 vCPUs (AMD EPYC).", "RPBE single point on a slab in our DFT code, with a search for lower electronic states, 2 runs (90 to 95 atoms): 47 to 65 s each on 16 vCPUs (AMD EPYC).", "searches for saddles and their ends with a learned potential, and not DFT (95 atoms): 18 s on one shared H100.", "rev-vdW-DF2 relaxation of a held top in our DFT code, with the learned potential PET-MAD choosing the steps (95 atoms): 237 s on 16 vCPUs (Intel Xeon).", "rev-vdW-DF2 force constants of an adsorbate by finite differences in our DFT code (95 atoms): 1,223 s on 16 vCPUs (Intel Xeon)."]}